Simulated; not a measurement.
{"formula": "Mg2ZrTiN4", "space_group": "P2/m", "property": "effective masses", "method": {"name": "r²SCAN without spin–orbit coupling or phonons, as the bare bands' conductivity masses, averaged over each edge's carriers at 300 K", "program": "The DFT code and BoltzTraP2 26.3.1"}, "notes": ["A carrier's mass is the harmonic mean over directions.", "The distance to the next band is the least at one k-point, among the states within 0.1 eV of the edge."], "caution": "Some of these results are doubtful; see the notes after them.", "structure": {"cell": {"a": 5.369, "b": 3.12, "c": 5.392, "beta": 109.52}, "sites": [["Mg", "1a", 0, 0, 0], ["Mg", "1f", 0, 0.5, 0.5], ["Zr", "1e", 0.5, 0.5, 0], ["Ti", "1g", 0.5, 0, 0.5], ["N", "2m", 0.2637, 0, 0.7444], ["N", "2n", 0.2678, 0.5, 0.2653]], "relaxed_in": "r²SCAN", "starting_structure": "a calculated one from the Alexandria database"}, "values": {"electron_mass_mₑ": 0.49, "electron_masses_by_direction_mₑ": {"along b": 0.37, "at 10° from [101]": 0.44, "at 10° from [10−1]": 0.85}, "electron_density_of_states_mass_mₑ": 0.74, "effective_density_of_conduction_states_at_300_K_per_cm3": 1.6e+19, "conduction_bottom_at": "Γ", "distance_to_the_next_conduction_band_eV": 0.06, "hole_mass_mₑ": 0.6, "hole_masses_by_direction_mₑ": {"at 3° from c": 0.37, "along b": 0.56, "at 3° from the normal to the bc plane": 1.9}, "hole_density_of_states_mass_mₑ": 0.85, "effective_density_of_valence_states_at_300_K_per_cm3": 2e+19, "valence_top_at": "Γ", "distance_to_the_next_valence_band_eV": 0.0}, "ground_state": {"method": "r²SCAN", "program": "dft", "energy_above_hull_meV_per_atom": 39, "magnetic_order": "none"}, "notes_on_the_results": {"notes": ["The gap of these bands, 0.91 eV, is well under HSE06's with spin–orbit coupling, 1.56, so their edges may be other states than the real ones, or have other shapes.", "The remaining notes are on the crystal's structure and ground state.", "At its size, the gap in r²SCAN is typically 20 to 40% too narrow, by our tests, and can be under half the real one."], "on_the_method": {"known_error": "These bands' gap is far from HSE06's, which our tests don't cover, and a light band's mass can then be off by a factor of two or more."}}, "run_times": {"this_property": ["r²SCAN single point with band energies, 2 runs (8 atoms, 250 k-points): 13 s (bands at 180 k-points) and 22 s (bands at 255 k-points) on 4 vCPUs (AMD EPYC).", "r²SCAN single point with band energies, 3 runs (8 atoms, 250 k-points): from 8 s (bands at 292 k-points) to 10 s (bands at 320 k-points) on 16 vCPUs (AMD EPYC), summing to 26 s.", "BoltzTraP2, band interpolation and Boltzmann transport (8 atoms, 5 bands, 695 irreducible k-points): 21 s on 4 vCPUs (AMD EPYC).", "Together these used 11 vCPU-minutes."]}}